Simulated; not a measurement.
{"formula": "Ba3CaPt2", "space_group": "C2/m", "property": "plasma frequency and Fermi velocity", "method": {"name": "r²SCAN+rVV10", "program": "The DFT code and BoltzTraP2 26.3.1", "known_error": "In our tests on 28 metals, its plasma frequencies missed the measured ones by 13% in the median and were mostly too high, most of all in the magnets Fe and FeSn, at 1.7 and 2.6 times the measured."}, "notes": ["BoltzTraP2 interpolated the bands from 850 irreducible k-points. The sums over the Fermi surface are at 300 K, without spin–orbit coupling. The plasma frequency is Drude's, unscreened. All electrons are taken to have one mean free path λ, which isn't calculated. Correlations that make electrons heavier are left out."], "values": {"plasma_frequency_eV": 2.01, "rms_fermi_velocity_1e5_m_per_s": 3.87, "resistivity_times_mean_free_path_1e-16_ohm_m2": 49.6, "lowest_plasma_frequency_eV": 1.79, "highest_plasma_frequency_eV": 2.14, "resistivity_times_mean_free_path_along_best_axis_1e-16_ohm_m2": 44.3, "resistivity_times_mean_free_path_along_worst_axis_1e-16_ohm_m2": 59.7}, "structure": {"cell": {"a": 19.038, "b": 4.483, "c": 14.512, "beta": 127.58}, "sites": [["Ba", "4i", 0.0622, 0, 0.199], ["Ba", "4i", 0.1791, 0, 0.553], ["Ba", "4i", 0.311, 0, 0.9475], ["Ca", "4i", 0.4421, 0, 0.2962], ["Pt", "4i", 0.1214, 0, 0.8628], ["Pt", "4i", 0.3755, 0, 0.6233]], "relaxed_in": "r²SCAN+rVV10", "starting_structure": "a calculated one from the Alexandria database"}, "ground_state": {"method": "r²SCAN+rVV10", "program": "dft", "energy_above_hull_meV_per_atom": 49, "magnetic_order": "none"}, "notes_on_the_results": {"notes": ["The plasma frequency is 2.14 eV at 8° from c, 2.09 along b and 1.79 at 8° from the normal to the bc plane, with a root mean square of 2.01. On their own k-mesh, these sums have 0.42 states per eV and atom at the Fermi level.", "The resistivity times λ is 44.3 × 10⁻¹⁶ Ω m² at 7° from c, 47.2 along b and 59.7 at 7° from the normal to the bc plane, with a harmonic mean of 49.6."]}, "run_times": {"this_property": ["r²SCAN+rVV10 single point with band energies, 7 runs (12 atoms, 96 k-points): from 16 s (bands at 60 k-points) to 62 s (bands at 850 k-points) on 16 vCPUs (AMD EPYC), summing to 4.3 min.", "BoltzTraP2, band interpolation and Boltzmann transport, 4 runs (12 atoms, 7 bands): from 3 s (60 irreducible k-points) to 6 s (850 irreducible k-points) on 4 vCPUs (AMD EPYC), summing to 16 s.", "Together these used 69 vCPU-minutes."]}}